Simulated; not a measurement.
{"formula": "RbK3O(NO2)2", "space_group": "Immm", "property": "effective masses", "method": {"name": "r²SCAN without spin–orbit coupling or phonons, as the bare bands' conductivity masses, averaged over each edge's carriers at 300 K", "program": "The DFT code and BoltzTraP2 26.3.1", "known_error": "Our tests don't cover masses that fail their checks, or that are from a gap under 0.1 eV."}, "notes": ["Carrier masses, by BoltzTraP2 on the DFT code's bands in r²SCAN without spin–orbit coupling, whose gap is 0.09 eV. They are averaged over the carriers in all of a band edge's valleys at 300 K, with one relaxation time. Below, k is in the reciprocal axes of the conventional cell. The figures in these notes are only a guide, and aren't given as values.", "Values are capped at 50 mₑ. A heavier mass is only rough, and the interpolation's noise can make it far too light."], "caution": "Some of these results are doubtful; see the notes after them.", "structure": {"cell": {"a": 5.082, "b": 5.525, "c": 15.702}, "sites": [["Rb", "2a", 0, 0, 0], ["K", "2c", 0.5, 0.5, 0], ["K", "4j", 0.5, 0, 0.3361], ["N", "4j", 0.5, 0, 0.1211], ["O", "2d", 0.5, 0, 0.5], ["O", "8l", 0, 0.3067, 0.3364]], "relaxed_in": "r²SCAN", "starting_structure": "a calculated one, made by putting other elements into a structure from the Materials Project or the Crystallography Open Database and relaxing it with the learned potential PET-OMat"}, "values": {"electron_mass_mₑ": null, "hole_mass_mₑ": null}, "ground_state": {"method": "r²SCAN", "program": "dft", "energy_above_hull_meV_per_atom": 60, "magnetic_order": "none"}, "notes_on_the_results": {"notes": ["Electrons, whose edge lies at a point near k = (0.43, 0, 1): 5.44 mₑ along b, 7.68 along a and 12.0 along c, with a harmonic mean of 7.55. Their density-of-states mass, with all bands and valleys, is 9.41 mₑ. At the edge's own wavevector, the next band lies 0.16 eV higher. Among the states within 0.1 eV of the edge, that vertical distance falls to about 0.03 eV.", "Holes, whose edge lies at Γ: 0.75 mₑ along a, 3.42 along b and 990 along c, with a harmonic mean of 1.85. Their density-of-states mass, with all bands and valleys, is 5.08 mₑ. At the edge's own wavevector, the next band lies 0.06 eV lower. Among the states within 0.1 eV of the edge, that vertical distance falls to zero.", "With a gap under 0.1 eV the masses are unsure, since a slight error in the levels could close it, or change a light mass greatly.", "The remaining notes are on the crystal's structure and ground state.", "In r²SCAN, a gap as narrow as this crystal's is often half the real one, or less."]}, "run_times": {"this_property": ["r²SCAN single point with band energies, 5 runs (11 atoms, 240 k-points): from 11 s (bands at 320 k-points) to 18 s (bands at 234 k-points) on 16 vCPUs (Intel Xeon), summing to 71 s.", "r²SCAN single point with band energies (11 atoms, 240 k-points, bands at 39 k-points): 15 s on 4 vCPUs (Intel Xeon).", "BoltzTraP2, band interpolation and Boltzmann transport (11 atoms, 4 bands, 534 irreducible k-points): 17 s on 4 vCPUs (Intel Xeon).", "Together these used 21 vCPU-minutes."]}}